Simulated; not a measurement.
{"formula": "Hf2AuC", "space_group": "R-3m", "property": "orbital make-up of the electronic states", "method": {"name": "r²SCAN, with Löwdin's projections of the states", "program": "our DFT code", "known_error": "In our tests on 61 crystals, our DFT code and VASP agreed within 0.05 eV on a centre and 1 point on a share nine times in ten, but another choice of orbitals often changes a share by 10 to 60% of itself, and typically moves a centre by 0.1 eV, or by 0.3 for an early metal's d and 0.7 for a metal's p."}, "notes": ["Our DFT code projects the states on free atoms' orbitals, made orthogonal by Löwdin's method, and our own script averages over energy, so counts and shares are approximate.", "A shell's centre is the mean energy of the middle 80% of its filled states, over all its element's atoms, and its marks are the means around their 10% and 90% points. Its count includes its share of the bonds, so a formally empty shell has one too.", "Energies are from the Fermi level, and states are counted down to −12 eV, or −17 for Hf 5d and C 2p. A shell may have gaps between its marks, so its centre is a mean and needn't be a level. Weight in a distant band can pull a mark far out, and the centre too.", "Densities of states are of both spins, and are converged to about 5%, except beside narrow peaks and in dips. Those at the Fermi level are averaged over about 0.1 eV, so beside a steep edge they take in its tail.", "The rest of the states lies in shells that aren't named, such as most elements' outer s, or in no orbital, as between the atoms. Most metals' empty p shells aren't projected on, so their neighbours' counts and shares take in part of that weight.", "These states are calculated without spin–orbit coupling, which would split Au 5d and Hf 5d."], "caution": "The crystal's structure or ground state is in some doubt; see the notes after the results.", "values": {"filled_shells": {"Hf 5d": {"electrons_per_atom": 2.9, "centre_eV": -2.88, "lower_mark_eV": null, "upper_mark_eV": -0.4}, "Au 5d": {"electrons_per_atom": 9.6, "centre_eV": -4.71, "lower_mark_eV": -5.6, "upper_mark_eV": -3.2}, "C 2p": {"electrons_per_atom": 3.4, "centre_eV": -3.43, "lower_mark_eV": -5.3, "upper_mark_eV": -2.3}}, "states_at_the_fermi_level_per_eV_per_atom": 0.47, "mean_states_per_eV_per_atom_in_ranges_from_the_fermi_level": {"−1.5 to 0 eV": 0.55, "−0.3 to 0 eV": 0.59, "0 to 0.3 eV": 0.42, "0 to 1.5 eV": 0.38}, "shares_at_the_fermi_level_percent": {"Hf 5d": 73, "Au 5d": 7, "C 2p": 4, "the rest": 16}, "states_at_the_fermi_level_per_eV_per_atom_of_its_element": {"Hf 5d": 0.69, "Au 5d": 0.12, "C 2p": 0.075}}, "structure": {"cell": {"a": 3.284, "c": 21.109}, "sites": [["Hf", "6c", 0, 0, 0.2272], ["Au", "3a", 0, 0, 0], ["C", "3b", 0, 0, 0.5]], "relaxed_in": "r²SCAN", "starting_structure": "a calculated one from the Alexandria database"}, "ground_state": {"method": "r²SCAN", "program": "our DFT code", "energy_above_hull_meV_per_atom": 51, "magnetic_order": "none"}, "notes_on_the_results": {"notes": ["Part of Hf 5d lies far down, among the s bands, which pull its lower mark down to −7.8 eV, so that isn't given as a value.", "Within 1.5 eV of the Fermi level the density of states, per eV and atom and averaged over about 0.1 eV, is highest (0.71) at −0.40 eV. It stays above half of that from −1.43 to +0.28 eV. Within 1.5 eV of the Fermi level it is lowest (0.24) at the lower end of that range.", "The remaining notes are on the crystal's structure and ground state.", "Another structure of this formula, one from OQMD in space group Cmcm, lies 46 meV per atom below the crystal."]}, "run_times": {"this_property": ["Our DFT code, r²SCAN single point with density of states (4 atoms, 13×13×13 k-mesh, 23×23×23 k-mesh for the density of states): 14 s on 16 vCPUs (Intel Xeon)."]}}